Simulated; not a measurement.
{"film": "ZrSi2", "face": "ZrSi₂(021)", "precursor": "Zr(N(CH3)2)3Cp", "co_reactants": ["SiH4", "H2"], "abbreviations": {"CpH": "cyclopentadiene, C5H6", "Cp": "cyclopentadienyl, C5H5"}, "about": "A calculated cycle of thermal atomic layer deposition (ALD), in growth on one face of the film itself, so it says nothing of nucleation on another material. Its values are calculated, and use a measurement only where they say so. The precursor and the process may never have been tried, and volatility wasn't calculated. * marks an adsorbed species, (g) a gas and (s) a solid. Formulas show which atoms are joined, and no multiple bonds.", "caveat": "In rev-vdW-DF2's tests of this slab with Cl, CO and an adatom, a finer k-mesh than the energies' moved an energy of adsorption by up to 0.02 eV (1.3%), a wider cell (where the site was the same) by 0.03 eV (2.3%), and more held layers by 0.10 eV (7.1%), where the percentages are of those energies' mean size. By rev-vdW-DF2's static energies this ending would take up more Si even at the film's Si-poor limit, so a lone fragment here binds to a face that would probably be partly covered.", "series": ["Thermal ALD on ZrSi₂(021) with SiH4 and then H2, in which the metal's precursor changes", "Thermal ALD on ZrSi₂(021) from Zr(N(CH3)2)3Cp, in which the co-reactant changes", "Thermal ALD from Zr(N(CH3)2)3Cp and SiH4 and then H2, in which the film or its face changes"], "conditions": "Zr(N(CH3)2)3Cp at 10 Pa for 2 s, then SiH4 at 100 Pa for 10 s, then H2 at 100 Pa for 10 s, each followed by 5 s in vacuum.", "method": {"slab": "The slab was cut from the crystal at rev-vdW-DF2's lattice (a = 3.698, b = 14.789, c = 3.674 Å), and is 8.9 Å thick, with its lowest 56% of atoms held and Si outermost. In rev-vdW-DF2 it had the lowest surface energy, by only 2.8%, of 36 endings of 9 low-index faces that aren't polar, each in its smallest cell, at chemical potentials midway between those of the film's equilibria with its two neighbouring solids.", "dft": "Plane-wave PAW DFT in our DFT code. Each adsorbed fragment and each step was calculated alone on a slab about 11 to 14 Å wide. Learned potentials proposed poses and paths, and rev-vdW-DF2 gave the structures and the adsorbates' harmonic vibrations. r²SCAN+rVV10, optB88-vdW and RPBE are single points on those. optB88-vdW is close kin to rev-vdW-DF2, so their agreement shows little. RPBE has no dispersion, and can leave a molecule unbound on those structures, which acts as a false barrier to its landing, so its kinetics means little for bulky precursors.", "network": "The steps were listed by rule: the loss of each ligand, the scissions of small fragments, chosen transfers of H and of ligands, and the ways to volatile products. A step outside that list may be faster. A metal complex or silane that any of our cycles doses is taken only in the pose in which it lands, even where a step makes it on the face. Some have a form that is lower by 0.2 to about 2 eV, so such a step can be far too slow. A larger ligand breaks down only by the one or two routes that a rough search with the learned potential PET-MAD found easiest, and takes H in one order. That choice matters: for one Ru precursor, adding other cycles' carbon fragments cut the growth 7 to 600 times, and the precursor's own deposition thousands of times.", "rates": "Harmonic transition-state theory, on the adsorbates' own modes less a saddle's lowest, with those under 50 cm⁻¹ raised to that, and ideal gases with their full entropy. There's no tunnelling, and equivalent paths count once. Diffusion and a molecule's landing in its adsorbed state are assumed to have no barrier. An atom joins or leaves a solid, with no barrier, as a bare adatom. On a flat face a lone one usually lies well above the solid, so the last ligand may leave more easily at a real step or island. A metal atom can also do so with one of the face's O, as at a kink, and in a further run with one halogen. Either can give etching, which may or may not be real. Where DFT's layers of a compound film's own elements, or of Al or Zn, gather into islands, atoms also pass straight between those and the solids, which can speed etching as well as growth, though a step's values are a lone adatom's. Other atoms first have to leave theirs.", "simulation": "Our own mean-field rate equations, with 15 sites a nm² and nothing fitted to measurements, ran from the clean face for up to 100 cycles. Residues can go on building up for thousands, so even a growth that isn't marked as still changing may later fall, or stop. By-products never return, one with a metal, Si or B but no C or H leaves no faster than its vapour pressure in that functional allows (where it isn't also a reactant, and the calculated solids and 100 Pa of O2 can make it up; RPBE's is often many powers of ten above the others', and can give false etching), and the face keeps its structure. In a cycle, residues stay on top and block the face, and a solid that their chemical potentials favour is only noted. The precursor was also run by itself, on the steps that all its cycles on this face share, and once more with its metal's carbides, nitrides, oxides and phosphides free to grow and one atomic layer of the film within reach. Any carbon of its own can also become graphite, with no barrier, in a third such run, and in no other. In those three its own O, and its N except on a nitride, are crowded as its other fragments are. No other solid has a surface of its own, so the model can miss the growth of an oxide that ends a real window. The cycles ended sooner only where they repeated exactly, or were very slow to integrate. Any others are marked as still changing if their deposit varied by over 5% plus 0.005 atoms a nm² in the last 30, unless they swing. A swing's mean can depend on the time steps. The metal and each calculated compound of the film's two elements can grow, with no barrier to nucleation or to mixing, though a bare metal atom reaches a compound only through its pure solid, and one atomic layer of the earlier film can react in each cycle, or in the whole of a reactant's run by itself. Many windows rest on that depth. Si or B that nothing takes up stays adsorbed, so its dose limits itself by assumption. Bare foreign adatoms that are under 1e-20 a site name no solid, unless the face also holds islands of them, or bare carbon chains.", "crowding": "A fragment's binding weakens as in DFT's layers of it, or of one with the same two or more atoms other than H, and steeply beyond the densest, which a small cell can make too sharp for a large ligand. Any other, and NH3, is raised by the layer's spreading pressure times its van der Waals footprint, and if it's volatile by at most its binding. Any attraction in DFT's layers is left out, unless single atoms gather into islands. A gas with a calculated vapour pressure counts as volatile above 1e-4 Pa, a sharp switch that can itself start or stop the growth. Only this cycle's own layers lend their curves, so another cycle on this face may crowd the same fragment differently. A molecule that may lie on top of the layer takes almost no room, so one that evaporates slowly can pile up past a layer. A metal complex's saddle is raised as its reactants are, and any other by the mean of its two sides. There are no hydrogen bonds between unlike species, so NH3 and H2O are hindered too much. In 5678 of our rev-vdW-DF2 calculations of a fragment or a saddle in a layer of another, made after this rule was chosen, the mean rise was 0.52 eV, and 0.80 eV by this rule, whose mean error was 0.50 eV (77% of the rises' mean size). 40% of those layers were of O, CO, Cl or F, and 75% on pure metals. A full layer can jam, since a step's products need their whole size in it, which can give a false lack of growth. Growth can be very sensitive to those sizes: making one residue 7% smaller cut one cycle's a hundredfold, and giving fragments that differ only in H their own sizes, in place of one, moved some onsets by over 200 K, in several functionals alike. The model also assumes that H crowds only H, that bare metal atoms crowd only each other, that a co-reactant's own O, N, halogen, Si, B, Al or Zn species crowd only each other (but for O beside a halide or oxide precursor), and that all the rest crowd each other. In DFT's layers those groups do crowd each other. The assumption stands in for a real layer's defects and for reactions on top of it, so the groups' amounts can add up to more than a real face holds. One further run has a single group. Where a layer was calculated in two cells, and its lone fragment binds more strongly in the wider one than in the narrower, that gain is left out, as is any smaller repulsion."}, "checks_against_measurements": ["This model missed our pass mark against published processes (70% of each outcome right, and temperatures within 50 K, better than guessing their median and 75% in order). So did an earlier version, whose cases guided its changes. It ran at its own doses, on flat faces, and is fitted to no case, but wasn't built blind to any. Growth counted, self-limited or not, at any temperature that the paper tried, unless one foreign solid stayed favoured. The figures are rev-vdW-DF2's. Its new cases are too few for a pass. Of 6 processes that grew the metal, it grew it in 3, but all of those are just old cases with one more dose. In 6 that grew an oxide or a nitride, it grew no metal, but nothing else either. For 7 precursors, its temperatures of decomposition were a mean 219 K from the published ones (42% of the absolute temperature; +162 K with its sign), or 120 K (23%; +40 K) if their carbon can become graphite, against 85 K for guessing their median. Many of the published ones are only upper bounds, and one is disputed. On the old cases, which are no test of the changes, it grew the metal in 19 of the 24 that did (RPBE in 4, and rev-vdW-DF2 in 2 if every adsorbate crowds every other), and wrongly in 3 of the 11 that didn't. It was off by 78 K (16%; +58 K) in 18 lowest reported temperatures of growth, against 47 K for guessing, and by 267 K (50%; +255 K) in 8 of decomposition, or 126 K (24%; +37 K) with graphite, against 86 K. Temperatures outside 50 to 650 °C count as those ends, and without graphite 9 of the 15 precursors didn't decompose below 650 °C. Most of the processes that grew the metal burn the ligands of Ru, Rh or Ir, and none confirms the model's growth from a chloride, or of a silicide or an aluminide.", "The model also missed our pass mark on published processes for Co, Cu, Ni, Pt, W and four nitrides, with no silicide or aluminide among them. They were listed beforehand, but the model was then changed after runs on closely related cycles, and a few weren't calculated. In rev-vdW-DF2 it grew the metal in 13 of 15 that did (7 if every adsorbate crowds every other, and 4 in RPBE), though two of those were only a Cu precursor's own decomposition. The count stayed at 13 until more of nitrogen's steps were added, which made it 14, but that came after these results had been seen, so the gain is no test. It grew the metal in just 2 of 12 more that had been set aside as poorer tests. It grew a conducting nitride in 2 of 10 that did, and only from 450 °C. Of 28 that gave an oxide, another nitride or nothing, it wrongly grew the conductor in 11 (4 with that crowding), and nothing in 14. With O₂ or O₃ as the only co-reactant, all 12 processes of Co, Cu, Ni and W really gave oxides, but it gave the metal in 7. It was off by a mean 122 K (23% of the absolute temperature; +89 K with its sign) in 11 lowest reported temperatures of growth, most of all on the nitrides, against 79 K for guessing their median. In 11 temperatures of decomposition, many only bounds and none on Cu or Ni, it was off by 264 K (51%; +264 K), or 135 K (26%; +84 K) with graphite, against 66 K. Those figures count as 650 °C the 2 that didn't grow below that, and the 7 that didn't decompose (1 with graphite).", "Against the tabulated enthalpies of 26 whole reactions of 12 precursors (halides, carbonyls and RuO₄), for each molecule of precursor, the mean absolute error was 1.57 eV (47% of the mean size) in rev-vdW-DF2, 1.59 (47%) in r²SCAN+rVV10, 1.94 (57%) in optB88-vdW and 1.76 (52%) in RPBE. Every one was too far uphill in every method, so the methods' spread doesn't show this error. VASP repeated three of them in all but RPBE, and was a further 0.05 to 0.36 eV uphill (2% to 13% of the error). In rev-vdW-DF2, 93 differences between them of over 0.3 eV (5.1 on average) were 15% off, and 95% had the right sign. So rev-vdW-DF2 missed our pass mark (0.5 eV and 15%). For 3 that burn two precursors' ligands, the mean absolute error was 5.53 eV (8.9% of the mean size) in rev-vdW-DF2, 4.46 (7.1%) in r²SCAN+rVV10, 5.67 (9.1%) in optB88-vdW and 4.88 (7.8%) in RPBE. So rev-vdW-DF2 missed our pass mark (the same).", "Against 15 barriers of small molecules on Ru, Rh, Ir and NiAl, derived from measurements (three are those of functionals that match molecular beams, one of them RPBE), the mean absolute error was 0.41 eV (46% of the mean size) in rev-vdW-DF2, 0.50 (55%) in r²SCAN+rVV10, 0.35 (39%) in optB88-vdW and 0.16 (18%) in RPBE. On average rev-vdW-DF2 put the 7 from the gas 0.56 eV (77%) too low, the 5 splittings on the surface 0.29 eV (31%) too low and the 3 recombinations 0.28 eV (22%) too high. In rev-vdW-DF2, 29 differences between them of over 0.2 eV (0.87 on average) were 58% off, and 86% had the right sign. So rev-vdW-DF2 missed our pass mark (0.2 eV and 25%, with differences under 50% off and 85% right in sign). RPBE met it. Trends between faces are barely tested. No measured case had a halogen, a precursor or a large ligand, or was on Mo or a silicide.", "Against 9 binding energies of H, O and small molecules on Ru, Rh and Ir, derived from measurements, the mean absolute error was 0.33 eV (29% of the mean size) in rev-vdW-DF2, 0.49 (43%) in r²SCAN+rVV10, 0.33 (29%) in optB88-vdW and 0.29 (25%) in RPBE. In rev-vdW-DF2, all of them were too strong. RPBE's error is mostly that of NH₃ and two alkanes, which it binds too weakly or not at all. In rev-vdW-DF2, 7 differences between them of over 0.2 eV (0.61 on average) were 25% off, and 100% had the right sign. So rev-vdW-DF2 missed our pass mark (0.2 eV and 25%, with differences under 50% off and 85% right in sign). Trends between faces are barely tested. No measured case had a halogen, a precursor or a large ligand, or was on Mo or a compound."], "this_network": {"fragments": 91, "steps": {"with a saddle": 130, "with no saddle on their lowest proposed path": 1, "with an estimated top": 4}, "layers": 18}, "how_steps_are_given": "Each functional's list is the reaction energy and the barrier (electronic, in eV), and log10 of the rate constant per second at 200, 300 and 400 °C. All are for the bare face, and count from reactants that lie apart, so crowding changes them. A rate is the constant times each reactant's coverage, and a landing's is for one site at its dose's pressure. The bonds and the prefactor are rev-vdW-DF2's, and the prefactor goes with the electronic barrier at 300 °C. The lists of fastest steps rank only scissions, chosen transfers and desorption, and not additions or most other reverse steps, which may be faster.", "cycle": {"simulation": "rev-vdW-DF2's at 400 °C", "outcome": "no growth of ZrSi2, with solid Si3N4 favoured", "route": "A closed route for one unit of film, which doesn't run at any useful rate. It's pieced together from the commonest steps in any of that simulation's cycles, with a preference for taking up a co-reactant and for ordinary by-products. On balance this route takes up no H2.", "net": {"reaction": "Zr(N(CH3)2)3Cp(g) + 2 SiH4(g) → ZrSi2(s) + 3 CH3NCH2(g) + 5/2 C2H4(g) + 3 H2(g)", "electronic energy, and free energy at 200, 300 and 400 °C with each gas at 1 bar, in eV": {"rev-vdW-DF2": [3.62, -0.41, -1.19, -1.97], "r²SCAN+rVV10": [4.16, 0.13, -0.64, -1.43], "optB88-vdW": [3.99, -0.04, -0.82, -1.6], "RPBE": [2.71, -1.32, -2.09, -2.88]}, "agreement": "The functionals agree on the sign at 300 °C, where they differ by up to 1.45 eV, or 122% of its mean size."}, "doses": [{"dose": "Zr(N(CH3)2)3Cp", "sum": "Zr(N(CH3)2)3Cp(g) → Zr(cyclo[CCHCHCHCH])* + 3 CH3NCH2(g) + 2 H2(g)", "steps": [{"step": "Zr(N(CH3)2)3Cp(g) → Zr(N(CH3)2)3(Cp)*", "rev-vdW-DF2": [-1.37, 0.0, 3.7, 3.6, 3.6], "r²SCAN+rVV10": [-1.52, 0.0, 3.7, 3.6, 3.6], "optB88-vdW": [-1.5, 0.0, 3.7, 3.6, 3.6], "RPBE": [0.45, 0.45, -9.8, -8.7, -7.9]}, {"step": "Zr(N(CH3)2)3(Cp)* → Zr(N(CH3)2)2(Cp)* + N(CH3)2*", "rev-vdW-DF2": [-2.08, 0.38, 8.2, 8.9, 9.4], "r²SCAN+rVV10": [-2.11, 0.39, 8.0, 8.8, 9.3], "optB88-vdW": [-1.91, 0.39, 8.0, 8.8, 9.3], "RPBE": [-0.93, 0.51, 6.8, 7.8, 8.4], "bonds_at_the_saddle": "Zr–N 3.18 Å", "log10_prefactor": 12.2}, {"step": "Zr(N(CH3)2)2(Cp)* → Zr(N(CH3)2)(Cp)* + N(CH3)2*", "rev-vdW-DF2": [-0.84, 0.3, 9.8, 10.4, 10.8], "r²SCAN+rVV10": [-0.92, 0.22, 10.7, 11.2, 11.5], "optB88-vdW": [-0.74, 0.32, 9.6, 10.2, 10.7], "RPBE": [-0.95, 0.0, 13.0, 13.1, 13.1], "bonds_at_the_saddle": "Zr–N 2.90 Å", "log10_prefactor": 13.1}, {"step": "Zr(N(CH3)2)(Cp)* → Zr(Cp)* + N(CH3)2*", "rev-vdW-DF2": [-0.73, 0.3, 9.8, 10.4, 10.8], "r²SCAN+rVV10": [-0.79, 0.28, 9.9, 10.5, 10.9], "optB88-vdW": [-0.68, 0.27, 10.1, 10.6, 11.0], "RPBE": [-0.91, 0.0, 13.0, 13.1, 13.1], "bonds_at_the_saddle": "Zr–N 2.88 Å", "log10_prefactor": 13.0}, {"step": "Zr(Cp)* → Zr(cyclo[CCHCHCHCH])* + H*", "rev-vdW-DF2": [0.34, 1.77, -5.3, -2.3, -0.1], "r²SCAN+rVV10": [0.32, 1.88, -6.6, -3.3, -1.0], "optB88-vdW": [0.43, 1.83, -6.0, -2.9, -0.6], "RPBE": [0.74, 2.05, -8.4, -4.8, -2.3], "bonds_at_the_saddle": "C–H 2.03 Å", "log10_prefactor": 13.2}, {"step": "N(CH3)2* → CH3NCH2* + H*", "times": "3", "rev-vdW-DF2": [0.3, 1.29, 1.1, 3.2, 4.7], "r²SCAN+rVV10": [0.22, 1.4, 0.0, 2.3, 3.9], "optB88-vdW": [0.32, 1.35, 0.4, 2.6, 4.2], "RPBE": [0.37, 1.42, -0.3, 2.0, 3.7], "bonds_at_the_saddle": "C–H 1.78 Å", "log10_prefactor": 14.5}, {"step": "CH3NCH2* → CH3NCH2(g)", "times": "3", "rev-vdW-DF2": [1.79, 1.79, 0.0, 3.1, 5.3], "r²SCAN+rVV10": [1.98, 1.98, -2.1, 1.5, 3.9], "optB88-vdW": [1.78, 1.78, 0.1, 3.3, 5.4], "RPBE": [0.82, 0.82, 10.3, 11.7, 12.6], "log10_prefactor": 18.9}, {"step": "2 H* → H2*", "times": "2", "rev-vdW-DF2": [0.97, 1.3, 0.1, 2.5, 4.1], "r²SCAN+rVV10": [1.15, 1.46, -1.6, 1.0, 2.9], "optB88-vdW": [0.96, 1.33, -0.2, 2.1, 3.8], "RPBE": [0.93, 1.29, 0.2, 2.5, 4.1], "bonds_at_the_saddle": "H–H 1.20 Å", "log10_prefactor": 13.8}, {"step": "H2* → H2(g)", "times": "2", "rev-vdW-DF2": [0.14, 0.14, 13.0, 13.1, 13.1], "r²SCAN+rVV10": [0.17, 0.17, 13.0, 13.1, 13.1], "optB88-vdW": [0.11, 0.11, 13.0, 13.1, 13.1], "RPBE": [-0.06, 0.0, 13.0, 13.1, 13.1], "log10_prefactor": 14.3}]}, {"dose": "SiH4", "sum": "Zr(cyclo[CCHCHCHCH])* + 2 SiH4(g) → ZrSi2(s) + CCC* + 6 H2(g) + 2 C*", "steps": [{"step": "Zr(cyclo[CCHCHCHCH])* → Zr* + cyclo[CCHCHCHCH]*", "rev-vdW-DF2": [0.97, 2.36, -11.2, -6.8, -3.8], "r²SCAN+rVV10": [1.06, 2.5, -12.7, -8.1, -4.8], "optB88-vdW": [0.95, 2.29, -10.5, -6.3, -3.3], "RPBE": [1.01, 2.18, -9.3, -5.3, -2.5], "bonds_at_the_saddle": "Zr–C 2.67 Å", "log10_prefactor": 13.9}, {"step": "cyclo[CCHCHCHCH]* → cyclo[CCCHCHCH]* + H*", "rev-vdW-DF2": [-0.29, 0.83, 6.5, 7.7, 8.6], "r²SCAN+rVV10": [-0.38, 0.84, 6.4, 7.7, 8.5], "optB88-vdW": [-0.27, 0.92, 5.5, 6.9, 7.9], "RPBE": [-0.27, 0.87, 6.1, 7.4, 8.3], "bonds_at_the_saddle": "C–H 1.52 Å", "log10_prefactor": 15.0}, {"step": "cyclo[CCCHCHCH]* → CCHCHCHC*", "rev-vdW-DF2": [0.86, 1.14, 1.3, 3.4, 4.8], "r²SCAN+rVV10": [0.83, 1.23, 0.3, 2.5, 4.1], "optB88-vdW": [0.78, 1.07, 2.0, 3.9, 5.3], "RPBE": [0.76, 1.13, 1.4, 3.4, 4.9], "bonds_at_the_saddle": "C–C 2.31 Å", "log10_prefactor": 13.4}, {"step": "CCHCHCHC* → CHCHCHC* + C*", "rev-vdW-DF2": [-0.61, 0.88, 3.6, 5.2, 6.3], "r²SCAN+rVV10": [-0.61, 0.93, 3.0, 4.6, 5.8], "optB88-vdW": [-0.53, 0.89, 3.5, 5.1, 6.2], "RPBE": [-0.19, 0.98, 2.5, 4.2, 5.5], "bonds_at_the_saddle": "C–C 2.18 Å", "log10_prefactor": 12.9}, {"step": "CHCHCHC* → CHCHC* + CH*", "rev-vdW-DF2": [-0.64, 1.27, 0.2, 2.5, 4.1], "r²SCAN+rVV10": [-0.81, 1.3, -0.1, 2.3, 3.9], "optB88-vdW": [-0.67, 1.23, 0.6, 2.8, 4.4], "RPBE": [-0.7, 1.26, 0.4, 2.6, 4.2], "bonds_at_the_saddle": "C–C 2.25 Å", "log10_prefactor": 13.6}, {"step": "CHCHC* → CHCC* + H*", "rev-vdW-DF2": [0.22, 1.46, -0.6, 1.8, 3.6], "r²SCAN+rVV10": [0.15, 1.52, -1.3, 1.2, 3.1], "optB88-vdW": [0.23, 1.52, -1.3, 1.3, 3.1], "RPBE": [0.3, 1.57, -1.9, 0.8, 2.7], "bonds_at_the_saddle": "C–H 1.38 Å", "log10_prefactor": 14.6}, {"step": "CHCC* → CCC* + H*", "rev-vdW-DF2": [0.41, 1.41, -0.7, 1.7, 3.4], "r²SCAN+rVV10": [0.39, 1.49, -1.5, 1.1, 2.9], "optB88-vdW": [0.4, 1.45, -1.1, 1.4, 3.2], "RPBE": [0.48, 1.47, -1.3, 1.2, 3.0], "bonds_at_the_saddle": "C–H 1.51 Å", "log10_prefactor": 14.1}, {"step": "SiH4(g) → SiH4*", "times": "2", "rev-vdW-DF2": [-0.35, 0.0, 5.2, 5.1, 5.1], "r²SCAN+rVV10": [-0.35, 0.0, 5.2, 5.1, 5.1], "optB88-vdW": [-0.36, 0.0, 5.2, 5.1, 5.1], "RPBE": [0.14, 0.14, 1.3, 1.8, 2.1]}, {"step": "SiH4* → SiH3* + H*", "times": "2", "note": "Its top is the highest of several saddles.", "rev-vdW-DF2": [-1.35, 0.17, 10.3, 10.5, 10.7], "r²SCAN+rVV10": [-1.55, 0.19, 10.1, 10.4, 10.6], "optB88-vdW": [-1.26, 0.22, 9.7, 10.1, 10.3], "RPBE": [-1.23, 0.27, 9.3, 9.7, 10.0], "bonds_at_the_saddle": "Si–H 1.54 Å", "log10_prefactor": 12.0}, {"step": "SiH3* → SiH2* + H*", "times": "2", "rev-vdW-DF2": [-0.27, 0.48, 8.3, 9.1, 9.6], "r²SCAN+rVV10": [-0.37, 0.5, 8.2, 9.0, 9.5], "optB88-vdW": [-0.17, 0.59, 7.2, 8.2, 8.8], "RPBE": [-0.21, 0.56, 7.5, 8.4, 9.1], "bonds_at_the_saddle": "Si–H 2.18 Å", "log10_prefactor": 13.3}, {"step": "SiH2* → SiH* + H*", "times": "2", "rev-vdW-DF2": [-0.47, 0.27, 10.9, 11.3, 11.6], "r²SCAN+rVV10": [-0.57, 0.28, 10.8, 11.3, 11.6], "optB88-vdW": [-0.46, 0.3, 10.6, 11.1, 11.4], "RPBE": [-0.48, 0.26, 11.0, 11.4, 11.7], "bonds_at_the_saddle": "Si–H 2.05 Å", "log10_prefactor": 13.7}, {"step": "SiH* → Si* + H*", "times": "2", "rev-vdW-DF2": [-0.23, 0.49, 8.5, 9.3, 9.8], "r²SCAN+rVV10": [-0.21, 0.64, 6.9, 7.9, 8.7], "optB88-vdW": [-0.22, 0.51, 8.2, 9.1, 9.7], "RPBE": [-0.18, 0.52, 8.1, 8.9, 9.6], "bonds_at_the_saddle": "Si–H 2.09 Å", "log10_prefactor": 13.6}, {"step": "CH* → C* + H*", "rev-vdW-DF2": [0.1, 1.62, -3.0, -0.1, 1.9], "r²SCAN+rVV10": [0.07, 1.73, -4.1, -1.1, 1.0], "optB88-vdW": [0.06, 1.6, -2.8, 0.0, 2.0], "RPBE": [0.19, 1.65, -3.4, -0.5, 1.6], "bonds_at_the_saddle": "C–H 1.68 Å", "log10_prefactor": 14.1}, {"step": "2 H* → H2*", "times": "6", "values": "as above"}, {"step": "H2* → H2(g)", "times": "6", "values": "as above"}, {"step": "Zr* → Zr(s)", "reaction_energy_eV": {"rev-vdW-DF2": 0.42, "r²SCAN+rVV10": 0.54, "optB88-vdW": 0.37, "RPBE": 0.44}}, {"step": "1/2 Zr(s) + Si* → 1/2 ZrSi2(s)", "times": "2", "reaction_energy_eV": {"rev-vdW-DF2": -0.78, "r²SCAN+rVV10": -0.8, "optB88-vdW": -0.73, "RPBE": -0.72}}]}, {"dose": "H2", "sum": "CCC* + 5 H2(g) + 2 C* → 5/2 C2H4(g)", "steps": [{"step": "CCC* → C2* + C*", "rev-vdW-DF2": [-0.04, 1.38, -1.0, 1.5, 3.3], "r²SCAN+rVV10": [-0.2, 1.51, -2.3, 0.4, 2.3], "optB88-vdW": [-0.09, 1.35, -0.6, 1.8, 3.5], "RPBE": [0.04, 1.48, -2.0, 0.7, 2.6], "bonds_at_the_saddle": "C–C 1.91 Å", "log10_prefactor": 13.7}, {"step": "H2(g) → H2*", "times": "5", "rev-vdW-DF2": [-0.14, 0.0, 4.8, 4.7, 4.7], "r²SCAN+rVV10": [-0.17, 0.0, 5.1, 5.0, 4.9], "optB88-vdW": [-0.11, 0.0, 4.4, 4.4, 4.5], "RPBE": [0.06, 0.06, 2.6, 2.9, 3.2]}, {"step": "H2* → 2 H*", "times": "5", "rev-vdW-DF2": [-0.97, 0.32, 10.5, 10.9, 11.2], "r²SCAN+rVV10": [-1.15, 0.31, 10.7, 11.1, 11.3], "optB88-vdW": [-0.96, 0.37, 10.1, 10.5, 10.9], "RPBE": [-0.93, 0.36, 10.1, 10.6, 10.9], "bonds_at_the_saddle": "H–H 1.20 Å", "log10_prefactor": 13.8}, {"step": "C2* + H* → CHC*", "rev-vdW-DF2": [0.05, 1.29, -0.3, 2.0, 3.6], "r²SCAN+rVV10": [0.19, 1.46, -2.1, 0.6, 2.4], "optB88-vdW": [0.07, 1.34, -0.8, 1.6, 3.3], "RPBE": [-0.05, 1.27, -0.1, 2.2, 3.8], "bonds_at_the_saddle": "C–H 1.63 Å", "log10_prefactor": 13.4}, {"step": "CHC* + H* → C2H2*", "rev-vdW-DF2": [-0.2, 0.66, 6.2, 7.4, 8.2], "r²SCAN+rVV10": [-0.22, 0.8, 4.8, 6.2, 7.2], "optB88-vdW": [-0.19, 0.73, 5.4, 6.7, 7.7], "RPBE": [-0.35, 0.64, 6.4, 7.5, 8.3], "bonds_at_the_saddle": "C–H 1.53 Å", "log10_prefactor": 13.2}, {"step": "C2H2* + H* → CH2CH*", "rev-vdW-DF2": [-0.07, 0.8, 5.0, 6.4, 7.4], "r²SCAN+rVV10": [0.02, 0.98, 3.1, 4.9, 6.1], "optB88-vdW": [-0.11, 0.84, 4.6, 6.1, 7.1], "RPBE": [-0.15, 0.86, 4.4, 5.9, 7.0], "bonds_at_the_saddle": "C–H 1.58 Å", "log10_prefactor": 13.5}, {"step": "CH2CH* → CH2* + CH*", "rev-vdW-DF2": [-0.15, 0.94, 3.8, 5.4, 6.5], "r²SCAN+rVV10": [-0.27, 1.0, 3.0, 4.8, 6.0], "optB88-vdW": [-0.13, 0.96, 3.5, 5.2, 6.3], "RPBE": [-0.1, 1.06, 2.4, 4.3, 5.6], "bonds_at_the_saddle": "C–C 2.12 Å", "log10_prefactor": 13.6}, {"step": "C* + H* → CH*", "times": "3", "rev-vdW-DF2": [-0.1, 1.52, -2.8, 0.0, 2.0], "r²SCAN+rVV10": [-0.07, 1.66, -4.2, -1.2, 1.0], "optB88-vdW": [-0.06, 1.54, -3.0, -0.1, 1.8], "RPBE": [-0.19, 1.47, -2.2, 0.5, 2.4], "bonds_at_the_saddle": "C–H 1.68 Å", "log10_prefactor": 13.4}, {"step": "CH* + H* → CH2*", "times": "4", "rev-vdW-DF2": [0.38, 1.14, 1.2, 3.3, 4.8], "r²SCAN+rVV10": [0.44, 1.33, -0.8, 1.6, 3.4], "optB88-vdW": [0.32, 1.15, 1.1, 3.2, 4.7], "RPBE": [0.29, 1.17, 0.9, 3.0, 4.5], "bonds_at_the_saddle": "C–H 1.63 Å", "log10_prefactor": 13.3}, {"step": "2 CH2* → C2H4*", "times": "5/2", "rev-vdW-DF2": [0.09, 0.79, 3.7, 5.2, 6.3], "r²SCAN+rVV10": [0.14, 0.91, 2.4, 4.1, 5.3], "optB88-vdW": [0.16, 0.86, 2.9, 4.5, 5.7], "RPBE": [0.08, 0.9, 2.5, 4.2, 5.4], "bonds_at_the_saddle": "C–C 2.06 Å", "log10_prefactor": 12.1}, {"step": "C2H4* → C2H4(g)", "times": "5/2", "rev-vdW-DF2": [1.25, 1.25, 4.0, 6.3, 7.8], "r²SCAN+rVV10": [1.45, 1.45, 1.9, 4.5, 6.3], "optB88-vdW": [1.18, 1.18, 4.9, 7.0, 8.4], "RPBE": [0.53, 0.53, 11.8, 12.7, 13.1], "log10_prefactor": 17.3}]}]}, "competing_reactions": {"fastest_steps_of_each_reactant_and_ligand": {"Zr(N(CH3)2)3(Cp)*": [{"step": "Zr(N(CH3)2)3(Cp)* → Zr(N(CH3)2)3Cp(g)", "rev-vdW-DF2": [1.37, 1.37, 7.1, 9.4, 11.0], "r²SCAN+rVV10": [1.52, 1.52, 5.5, 8.1, 9.9], "optB88-vdW": [1.5, 1.5, 5.7, 8.3, 10.1], "RPBE": [-0.45, 0.0, 13.0, 13.1, 13.1], "log10_prefactor": 21.4}, {"step": "Zr(N(CH3)2)3(Cp)* → Zr(N(CH3)2)2(Cp)* + N(CH3)2*", "values": "as above"}, {"step": "Zr(N(CH3)2)3(Cp)* → Zr(cyclo[CCHCHCHCH])(N(CH3)2)3* + H*", "rev-vdW-DF2": [-1.14, 0.52, 6.6, 7.4, 7.9], "r²SCAN+rVV10": [-1.29, 0.52, 6.6, 7.3, 7.9], "optB88-vdW": [-1.01, 0.64, 5.3, 6.3, 7.0], "RPBE": [-0.36, 1.09, 0.6, 2.4, 3.6], "bonds_at_the_saddle": "C–H 1.48 Å", "log10_prefactor": 11.9}], "SiH4*": [{"step": "SiH4* → SiH4(g)", "rev-vdW-DF2": [0.35, 0.35, 11.6, 12.1, 12.4], "r²SCAN+rVV10": [0.35, 0.35, 11.6, 12.1, 12.4], "optB88-vdW": [0.36, 0.36, 11.5, 12.0, 12.3], "RPBE": [-0.14, 0.0, 13.0, 13.1, 13.1], "log10_prefactor": 15.2}, {"step": "SiH4* → SiH3* + H*", "values": "as above"}], "H2*": [{"step": "H2* → H2(g)", "values": "as above"}, {"step": "H2* → 2 H*", "values": "as above"}], "N(CH3)2*": [{"step": "N(CH3)2* → CH3NCH2* + H*", "values": "as above"}], "(Cp)*": [{"step": "(Cp)* → cyclo[CCHCHCHCH]* + H*", "rev-vdW-DF2": [-0.56, 1.07, 3.6, 5.3, 6.5], "r²SCAN+rVV10": [-0.57, 1.17, 2.5, 4.4, 5.7], "optB88-vdW": [-0.52, 1.09, 3.3, 5.1, 6.3], "RPBE": [-0.41, 0.96, 4.7, 6.2, 7.3], "bonds_at_the_saddle": "C–H 1.67 Å", "log10_prefactor": 14.7}]}, "the_precursor_alone": {"about": "One dose and purge of the precursor on the clean face at 400 °C, in rev-vdW-DF2's simulation.", "gases_given_off_less_taken_up_per_nm2": {"H2(g)": 3.0, "Zr(N(CH3)2)3Cp(g)": -0.36, "CH3NCH2(g)": 0.15, "HCN(g)": 0.0089}, "left_on_each_nm2": {"Si*": 5.0, "C*": 1.4, "N*": 0.92, "Zr(cyclo[CCHCHCHCH])*": 0.32, "CCC*": 0.16}, "one_of_its_routes": "Zr(N(CH3)2)3Cp(g) → Zr(cyclo[CCHCHCHCH])* + 3 CH3NCH2(g) + 2 H2(g)", "steps": [{"step": "Zr(N(CH3)2)3Cp(g) → Zr(N(CH3)2)3(Cp)*", "values": "as above"}, {"step": "Zr(N(CH3)2)3(Cp)* → Zr(N(CH3)2)2(Cp)* + N(CH3)2*", "values": "as above"}, {"step": "Zr(N(CH3)2)2(Cp)* → Zr(N(CH3)2)(Cp)* + N(CH3)2*", "values": "as above"}, {"step": "Zr(N(CH3)2)(Cp)* → Zr(Cp)* + N(CH3)2*", "values": "as above"}, {"step": "Zr(Cp)* → Zr(cyclo[CCHCHCHCH])* + H*", "values": "as above"}, {"step": "N(CH3)2* → CH3NCH2* + H*", "times": "3", "values": "as above"}, {"step": "CH3NCH2* → CH3NCH2(g)", "times": "3", "values": "as above"}, {"step": "2 H* → H2*", "times": "2", "values": "as above"}, {"step": "H2* → H2(g)", "times": "2", "values": "as above"}]}, "by_thermodynamics": {"about": "Each reactant's most favourable overall reaction by itself or with the film, whatever its rate, among the calculated solids and this network's gases, by rev-vdW-DF2's free energy at 300 °C.", "Zr(N(CH3)2)3Cp": {"reaction": "9 ZrSi2(s) + Zr(N(CH3)2)3Cp(g) → 7 ZrSi(s) + 11 SiC(s) + 3 ZrN(s) + 23/2 H2(g)", "electronic energy, and free energy at 200, 300 and 400 °C with each gas at 1 bar, in eV": {"rev-vdW-DF2": [-8.22, -15.51, -16.51, -17.52], "r²SCAN+rVV10": [-9.4, -16.69, -17.68, -18.7], "optB88-vdW": [-9.44, -16.73, -17.73, -18.74], "RPBE": [-3.82, -11.11, -12.1, -13.12]}, "agreement": "The functionals agree on the sign at 300 °C, where they differ by up to 5.63 eV, or 35% of its mean size."}, "SiH4": {"reaction": "SiH4(g) → Si(s) + 2 H2(g)", "electronic energy, and free energy at 200, 300 and 400 °C with each gas at 1 bar, in eV": {"rev-vdW-DF2": [-0.24, -0.74, -0.84, -0.94], "r²SCAN+rVV10": [-0.18, -0.69, -0.78, -0.88], "optB88-vdW": [-0.2, -0.7, -0.8, -0.9], "RPBE": [0.0, -0.51, -0.6, -0.7]}, "agreement": "The functionals agree on the sign at 300 °C, where they differ by up to 0.24 eV, or 32% of its mean size."}, "H2": "none"}, "decomposition_in_the_gas": {"method": "Single points in Gaussian bases in our DFT code, on PBE0-D3(BJ) structures, for the single steps that a search with the learned potential OrbMol-v2 found likeliest. Saddles have transition-state theory's rates, and bonds that break without one a ceiling, from rejoining at every collision. The rates are for 10 Pa of the vapour in 100 Pa of N2, and are forward ones alone, so less is lost where the products rejoin. Surfaces, chains and routes of several steps aren't counted, and can be far faster. Against 5 measured rates of silanes' and aluminium alkyls' eliminations at high pressure, the rates were off by a mean factor of 18.1 in ωB97M-V, 19.8 in PBE0-D3(BJ) and 86.0 in r²SCAN-D4. As free-energy barriers, in ωB97M-V, 8 differences between them of over 0.2 eV (0.68 on average) were 29% off, and 100% had the right sign. So ωB97M-V missed our pass mark (tenfold, with differences under 50% off and 85% right in sign). No transition metal's rate was checked, nor the slowing at low pressure. These rates aren't in the simulation.", "Zr(N(CH3)2)3Cp": {"fastest_at_400_°C": "Zr(N(CH3)2)3Cp → Zr(CH3NCH2)(N(CH3)2)Cp + HN(CH3)2", "log10 of the calculated channels' forward rate per second at 200, 300 and 400 °C": {"ωB97M-V": [-3.5, 0.3, 2.1], "PBE0-D3(BJ)": [-3.2, 0.6, 3.2], "r²SCAN-D4": [-3.8, 0.2, 3.0], "ωB97M(2)": [-3.7, 0.2, 2.3]}}, "SiH4": {"fastest_at_400_°C": "SiH4 → SiH2 + H2", "doubts": ["This molecule is one of the check's. At 837 °C and high pressure, ωB97M-V's rate for single molecules is 7.4 times too slow."], "log10 of the calculated channels' forward rate per second at 200, 300 and 400 °C": {"ωB97M-V": [-13.9, -9.4, -6.3], "PBE0-D3(BJ)": [-14.8, -10.2, -6.9], "r²SCAN-D4": [-15.2, -10.5, -7.2], "ωB97M(2)": [-14.9, -10.2, -7.0], "CCSD(T)": [-14.4, -9.8, -6.7]}}, "H2": {"fastest_at_400_°C": "H2 → 2 H", "log10 of a ceiling on the calculated channels' forward rate per second at 200, 300 and 400 °C": {"ωB97M-V": [-39.8, -31.6, -25.8], "PBE0-D3(BJ)": [-38.0, -30.1, -24.5], "r²SCAN-D4": [-39.4, -31.3, -25.6], "ωB97M(2)": [-39.8, -31.6, -25.8], "CCSD(T)": [-40.2, -31.9, -26.1]}}}}, "simulated_growth": {"about": "Simulated every 25 °C. Growth is the metal's atoms a nm² in the last cycle, and counts from 0.15. It's unlimited, as in chemical vapour deposition, if it's over 30 or if a dose of the precursor by itself still deposits over a quarter as much after 200 to 1,900 s of it, on the shared steps, which lack any traps or routes that this cycle's add. That deposit may then still be changing, by tenfold or more. What one reactant deposits otherwise is named at about that share, and etching is a net loss of the metal. Such rates assume an endless supply of gas. Self-limited growth needn't be saturated, since the cycle may clear the residues that stop a reactant by itself. A window is where growth is self-limited, the metal's share of the deposit is within 9 at.% of the film's, the precursor doesn't go on depositing with its residues, and no foreign solid is named. One is named only if it's favoured at the end of every dose (in unlimited growth, of the precursor's), among the elements and the incomplete set of compounds, nearly all binary, that were calculated. The face also has to hold over one atom a nm² of each of its foreign elements, even if only in whole ligands, so a solid may be favoured within a window too. Of several, the one that gains most for each of its atoms is named, though another may be more stable. Wherever growth passed those tests as self-limited, up to five cycles were also run with the precursor's dose 100 times as long, and likewise with that of any co-reactant with Al or Zn. The precursor's part of a deposit is its metal, and that co-reactant's is all the rest. Unless that part was then under 4.5 atoms a nm², or under 7.5 times the usual growth, whole runs followed with the dose 10 and 100 times as long, and one that swings gives its mean. A rise from one length to the next is steep if each usual dose's length adds over 0.15 atoms a nm², and over a quarter of the usual growth. Growth doesn't count as self-limited where that part passes 45 atoms a nm² (80 for the precursor on a metal, with a co-reactant of Si or B, or with one of Al or Zn where the precursor alone deposits under 0.15) with or after a steep rise, even if it then levels off. Where the hundredfold dose gave under 45, but over 13.5 and over 22.5 times the usual growth, a dose 1,000 times as long was run too, which counts only if its own rise is steep. All those runs start from the clean face, which a longer dose can poison sooner, so a rise can be missed. The amounts are given up to 400 °C, and not for the further runs. All four functionals put every checked deposition from a halide, a carbonyl or RuO4 too far uphill, by about half of its enthalpy's mean size, so a lack of growth, or etching, may be false even where they agree.", "doubt": "The precursor's carbon has no sink in the model's main runs, so any that stays shuts the face, and limits the growth by assumption. A lack of deposition by the precursor alone, or a window's upper end, is therefore no sign that it's stable. In the other limit, if its carbon can also become graphite with no barrier, which may be too easy, the precursor alone still stops up to 650 °C in rev-vdW-DF2. Other residues, or fragments that don't reach bare C, can still shut the face, so that is no sign of stability either.", "rev-vdW-DF2": {"outcomes": {"50 to 75 °C": "no growth of ZrSi2, with solid ZrN favoured", "100 to 500 °C": "no growth of ZrSi2, with solid Si3N4 favoured", "525 to 650 °C": "no growth of ZrSi2, with solid SiC favoured"}, "°C": [100, 150, 200, 250, 300, 350, 400], "Zr in a cycle": [0, 0, 0, 0, 0, 0, 0.0066], "Si in a cycle": [0, 0, 0, 0, 0, 0, 0.013], "Zr from the precursor alone, with no sink for its carbon": [0, 0, 0, 0, 0, 0, 0], "Zr from the precursor alone, if its residues can form solids, and its carbon graphite, with no barrier": [0, 0, 0, 0, 0, 0, 0], "C left in broken ligands by its first dose": [4.0, 7.3, 6.1, 3.3, 3.4, 3.2, 3.5], "at_400_°C_where_the_cycles_give_no_growth": {"left_on_each_nm2": {"Si*": 16, "N*": 3.0, "Zr(cyclo[CCHCHCHCH])*": 1.4, "Zr(Cp)*": 0.23}}}, "r²SCAN+rVV10": {"outcomes": {"50 to 525 °C": "no growth of ZrSi2, with solid Si3N4 favoured", "550 to 600 °C": "self-limited growth, with solid Si3N4 favoured", "625 to 650 °C": "no growth of ZrSi2, with solid SiC favoured"}, "°C": [100, 150, 200, 250, 300, 350, 400], "Zr in a cycle": [0, 0, 0, 0, 0, 0, 0], "Si in a cycle": [0, 0.015, 0, 0, 0, 0, 0], "Zr from the precursor alone, with no sink for its carbon": [0, 0, 0, 0, 0, 0, 0], "Zr from the precursor alone, if its residues can form solids, and its carbon graphite, with no barrier": [0, 0, 0, 0, 0, 0, 0], "still_changing_in_the_last_cycle": "500 to 525 °C", "C left in broken ligands by its first dose": [3.7, 8.0, 8.7, 7.5, 5.0, 2.7, 3.3], "at_400_°C_where_the_cycles_give_no_growth": {"left_on_each_nm2": {"Si*": 16, "N*": 2.2, "Zr(Cp)*": 1.1, "Zr(cyclo[CCHCHCHCH])*": 0.6}, "most_limiting_step": "Zr(cyclo[CCHCHCHCH])* → Zr* + cyclo[CCHCHCHCH]*, in the dose and purge of SiH4. Its barrier on the bare face is 2.50 eV. Made ten times faster both ways, it raises the growth a few cycles later from 0.00038 to 0.0038, the most of 25 tried that pile up no residue. Over the last 20 of 200 more cycles the mean growth is 0.0038 with that haste, and 0.00038 without. It makes a bare adatom, which real growth may not need."}}, "optB88-vdW": {"outcomes": {"50 to 125 °C": "no growth of ZrSi2, with solid ZrN favoured", "150 to 250 °C": "no growth of ZrSi2, with solid SiC favoured", "275 to 375 °C": "no growth of ZrSi2, with solid Si3N4 favoured", "400 to 425 °C": "no growth of ZrSi2, with solid SiC favoured", "450 to 650 °C": "self-limited growth, with solid SiC favoured"}, "°C": [100, 150, 200, 250, 300, 350, 400], "Zr in a cycle": [0, 0, 0, 0, 0, 0, 0.013], "Si in a cycle": [0, 0, 0, 0, 0, 0, 0.027], "Zr from the precursor alone, with no sink for its carbon": [0, 0, 0, 0, 0, 0, 0], "Zr from the precursor alone, if its residues can form solids, and its carbon graphite, with no barrier": [0, 0, 0, 0, 0, 0, 0.0054], "still_changing_in_the_last_cycle": "125 °C", "C left in broken ligands by its first dose": [4.9, 8.3, 7.7, 4.9, 2.7, 3.5, 4.1], "at_400_°C_where_the_cycles_give_no_growth": {"left_on_each_nm2": {"Si*": 16, "N*": 1.3, "Zr(Cp)*": 0.98, "Zr(cyclo[CCHCHCHCH])*": 0.81}, "most_limiting_step": "Zr(cyclo[CCHCHCHCH])* → Zr* + cyclo[CCHCHCHCH]*, in the dose and purge of SiH4. Its barrier on the bare face is 2.29 eV. Made ten times faster both ways, it raises the growth a few cycles later from 0.013 to 0.098, the most of 24 tried that pile up no residue. Over the last 20 of 200 more cycles the mean growth is 0.092 with that haste, and 0.013 without. It makes a bare adatom, which real growth may not need."}}, "RPBE": {"outcomes": {"50 to 650 °C": "no growth of ZrSi2"}, "°C": [100, 150, 200, 250, 300, 350, 400], "Zr in a cycle": [0, 0, 0, 0, 0, 0, 0], "Si in a cycle": [0, 0, 0, 0, 0.0059, 0.015, 0.025], "Zr from the precursor alone, with no sink for its carbon": [0, 0, 0, 0, 0, 0, 0], "Zr from the precursor alone, if its residues can form solids, and its carbon graphite, with no barrier": [0, 0, 0, 0, 0, 0, 0], "still_changing_in_the_last_cycle": "400 to 425 °C", "C left in broken ligands by its first dose": [0, 0, 0, 0, 0, 0, 0], "at_400_°C_where_the_cycles_give_no_growth": {"left_on_each_nm2": {"Si*": 6.6}}}, "rev-vdW-DF2, if every adsorbate crowds every other": {"50 to 100 °C": "no growth of ZrSi2, with solid ZrN favoured", "125 °C": "no growth of ZrSi2, with solid Si3N4 favoured", "150 to 375 °C": "no growth of ZrSi2, with solid SiC favoured", "400 to 650 °C": "no growth of ZrSi2"}}, "one_simulated_cycle": {"about": "Cycle 100 of rev-vdW-DF2's simulation at 400 °C, on each nm². Only the largest amounts are given.", "doses": [{"dose": "Zr(N(CH3)2)3Cp", "gases_given_off_less_taken_up": {"H2(g)": 0.093, "CH3NCH2(g)": 0.019, "Zr(N(CH3)2)3Cp(g)": -0.0067}, "left_after_its_purge": {"Si*": 16, "N*": 3.0, "Zr(cyclo[CCHCHCHCH])*": 1.5, "Zr(Cp)*": 0.084}, "change_in_solids": {}}, {"dose": "SiH4", "gases_given_off_less_taken_up": {"H2(g)": 0.054, "SiH4(g)": -0.013}, "left_after_its_purge": {"Si*": 16, "N*": 3.0, "Zr(cyclo[CCHCHCHCH])*": 1.6}, "change_in_solids": {}}, {"dose": "H2", "gases_given_off_less_taken_up": {"H2(g)": -0.13, "C2H4(g)": 0.016}, "left_after_its_purge": {"Si*": 16, "N*": 3.0, "Zr(cyclo[CCHCHCHCH])*": 1.4, "Zr(Cp)*": 0.23}, "change_in_solids": {}}]}, "simulated_window_up_to_400_°C": {"rev-vdW-DF2": "none", "r²SCAN+rVV10": "none", "optB88-vdW": "none", "RPBE": "none", "agreement": "No functional has one.", "rev-vdW-DF2, if every adsorbate crowds every other": "none"}}